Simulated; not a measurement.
{"formula": "Ga3Sn5", "space_group": "Cmmm", "property": "relaxed structure and formation energy", "method": {"name": "r²SCAN", "program": "dft", "known_error": "On alloys and other crystals with few anions or none in our tests, it missed measured formation enthalpies by 0.05 eV per atom and volumes by 1.5% on average. Its competing phases and elements may have used any of our builds. Put on one zero, their energies agreed within 0.13 meV per atom in nine of ten, but about one magnetic run in fifty ended in another state."}, "notes": ["The values with spin–orbit coupling rest on a further run, with no atom moved. All the others leave it out.", "The hull is built from a list of measured and predicted phases of these elements, in the same method. Most of those were relaxed by a learned potential and then loosely by DFT, which in a few left the potential's cell as it was.", "The states at the Fermi level are averaged over about 0.1 eV.", "A label such as Ga1 counts that element's sites, in the structure's order.", "The formation energy is relative to α-Ga and grey Sn.", "Our list of phases has no other structure of this formula, so none was compared.", "r²SCAN puts grey tin, the reference for Sn, about 0.1 eV per atom too far below white tin, the metal (against the real difference in Mehl et al., arXiv:2010.07168). So a metal's formation energy can be about 0.1 eV too high for each Sn atom, as our fit to measured intermetallics also finds, with a wide scatter. That changes its energy above the hull only where elemental Sn is a competing phase."], "structure": {"cell": {"a": 8.979, "b": 10.255, "c": 4.198}, "sites": [["Ga", "2a", 0, 0, 0], ["Ga", "4j", 0, 0.2492, 0.5], ["Sn", "2b", 0.5, 0, 0], ["Sn", "4e", 0.25, 0.25, 0], ["Sn", "4h", 0.2275, 0, 0.5]], "relaxed_in": "r²SCAN", "before_relaxation": {"source": "a calculated one from the Open Quantum Materials Database", "space_group": "Cmmm", "cell": {"a": 8.883, "b": 9.722, "c": 4.581}, "sites": [["Ga", "2a", 0, 0, 0], ["Ga", "4j", 0, 0.2639, 0.5], ["Sn", "2b", 0.5, 0, 0], ["Sn", "4e", 0.25, 0.25, 0], ["Sn", "4h", 0.2221, 0, 0.5]]}}, "values": {"formation_energy_eV_per_atom": 0.227, "energy_above_hull_meV_per_atom": 227, "cohesive_energy_eV_per_atom": 2.88, "band_gap_eV": 0.0, "states_at_fermi_level_per_eV_per_atom": 0.45, "unenhanced_sommerfeld_coefficient_mJ_per_K2_per_mol_of_atoms": 1.07, "density_g_per_cm3": 6.9, "volume_Å3_per_atom": 24.16, "magnetic_order": "none", "formation_energy_with_spin_orbit_eV_per_atom": 0.231, "band_gap_with_spin_orbit_eV": 0.0, "states_at_fermi_level_with_spin_orbit_per_eV_per_atom": 0.45, "dimensions_of_bonding": 3, "is_polar": false, "nearest_neighbours_Å": {"Ga–Sn": 2.93, "Sn–Sn": 3.22}, "neighbours": {"Ga1": "8 Sn (4 at 2.93 and 4 at 3.41 Å) and 4 Ga at 3.31 Å [cuboctahedron]", "Ga2": "8 Sn (4 at 3.07, 2 at 3.27 and 2 at 3.32 Å) and 2 Ga at 3.31 Å", "Sn1": "8 Sn (4 at 3.22 and 4 at 3.41 Å) and 4 Ga at 3.32 Å [cuboctahedron]", "Sn2": "6 Ga (4 at 3.07 and 2 at 3.41 Å) and 6 Sn (4 at 3.32 and 2 at 3.41 Å) [cuboctahedron]", "Sn3": "4 Ga (2 at 2.93 and 2 at 3.27 Å) and 6 Sn (2 at 3.22 and 4 at 3.32 Å)"}, "lowest_mixture_of_other_formulas": [{"formula": "Sn", "share_of_atoms": 0.625}, {"formula": "Ga", "share_of_atoms": 0.375}], "energy_above_that_mixture_meV_per_atom": 227}, "notes_on_the_results": {"notes": ["DFT reaches this structure both by itself and after a learned potential has taken the relaxation's first steps. No distortion of lower symmetry was looked for, except any that an order of spins or orbitals brings, so the crystal may be unstable against one.", "No moments survive from a start with parallel spins."]}, "run_times": {"relaxation_and_ground_state": ["The learned potential PET-MAD, first guess at the structure, which DFT may not use (8 atoms): 10 s on 4 vCPUs (AMD EPYC).", "r²SCAN single point, 4 runs (8 atoms): from 8 s (168 k-points, light settings) to 14 s (54 k-points, spin-polarised) on 4 vCPUs (Intel Xeon), summing to 47 s.", "r²SCAN relaxation, 4 runs (8 atoms): from 15 s (192 k-points, 11 steps) to 48 s (480 k-points, 14 steps) on 16 vCPUs (Intel Xeon), summing to 1.9 min.", "r²SCAN relaxation, 2 runs (8 atoms, 72 k-points): 13 s (6 steps) and 20 s (9 steps) on 4 vCPUs (Intel Xeon).", "r²SCAN single point with band energies (8 atoms, 252 k-points, bands at 185 k-points): 10 s on 16 vCPUs (Intel Xeon).", "r²SCAN single point with density of states (8 atoms, 147 k-points, 1,176-point k-mesh for the density of states): 6 s on 16 vCPUs (Intel Xeon).", "r²SCAN+SOC single point with density of states (8 atoms, 147 k-points, 1,176-point k-mesh for the density of states): 21 s on 16 vCPUs (Intel Xeon).", "Together these used 47 vCPU-minutes."]}}